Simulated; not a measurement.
{"formula": "CaMgSi", "space_group": "Pnma", "property": "vacancy", "of": {"defect": "Si vacancy", "charge": 0}, "method": {"name": "r²SCAN supercell, relaxed in a fixed cell", "program": "dft", "known_error": "In 25 pure metals the vacancy's energy was 0.3 eV from the measured one on average and up to 1.1 eV off, and five vacancies other than O's in compounds with a gap were 0.2 to 1.1 eV too low; no alloy or metallic compound was checked, and of magnetic compounds only two oxides, whose O vacancies were 0.3 and 0.9 eV too high."}, "notes": ["It is in a supercell of 72 atoms that repeats every 11.1 Å.", "In the compound the chemical potential of Si is at most its element's, and wherever it is lower, the vacancy costs less by as much.", "This functional tends to spread electrons that may really be localised, with a distortion and a deep level, and no starting structure was made to localise a single one.", "Only the neutral defect was calculated, though in a crystal with a gap a charged one may cost less."], "caution": "Some of these results are doubtful; see the notes after them.", "structure": {"cell": {"a": 7.473, "b": 4.426, "c": 8.272}, "sites": [["Ca", "4c", 0.0189, 0.25, 0.1811], ["Mg", "4c", 0.1435, 0.25, 0.5639], ["Si", "4c", 0.271, 0.25, 0.8861]], "relaxed_in": "r²SCAN", "starting_structure": "a measured one from the Crystallography Open Database"}, "values": {"formation_energy_with_its_atom_put_in_its_element_eV": 2.54, "the_same_with_no_atom_moved_eV": 2.66, "element_as": "Si (space group Fd-3m)", "change_of_net_moment_muB": null}, "ground_state": {"method": "r²SCAN", "program": "dft", "energy_above_hull_meV_per_atom": 0, "magnetic_order": "none"}, "notes_on_the_results": {"notes": ["Relaxing moves the nearest atoms: 4 Mg by 0.02 Å outwards on average; 5 Ca by 0.06 Å outwards on average.", "It has a moment of 1.41 μB. This cell's electrons don't divide between the spins in whole numbers, as a lone defect's would, so its moment is unsure. The crystal's gap in r²SCAN is 0.16 eV, and the vacancy leaves 1.0 electrons in the conduction band or near it. Electrons or holes crowd the band of so small a cell, and an estimate of that, 0.08 eV, has been taken off the energy. Even so, the vacancy's energy can lie 0.5 eV from a lone one's.", "A learned potential (PET-OMat) gave DFT its first guess, and found no other low minimum by pushing the atoms around this vacancy.", "The remaining notes are on the crystal's structure and ground state.", "Learned potentials relaxed some other structures of this formula and put them higher, and DFT didn't calculate them, so one may still be lower.", "In r²SCAN, a gap as narrow as this crystal's is often half the real one, or less."]}, "run_times": {"this_property": ["The learned potential PET-OMat, relaxations of a supercell with a vacancy (71 atoms, 1 defect position): 54 s on 16 vCPUs (AMD EPYC).", "r²SCAN relaxation in a fixed cell, 3 runs (8 k-points, 4 steps): from 37 s (71 atoms) to 1.9 min (71 atoms, spin-polarised) on 16 vCPUs (AMD EPYC), summing to 3.1 min.", "r²SCAN single point, 6 runs (71 atoms, spin-polarised): from 62 s (8 k-points) to 2.8 min (32 k-points) on 16 vCPUs (AMD EPYC), summing to 9.2 min.", "r²SCAN single point, 2 runs (12 atoms): 9 s (48 k-points) and 17 s (192 k-points) on 4 vCPUs (AMD EPYC).", "Together these used 3.6 vCPU-hours.", "Its runs, timed or not, include those on the perfect crystal, but not any shared ones behind its element's energy."]}}